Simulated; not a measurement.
{"formula": "Ag2TeS3", "space_group": "Cc", "property": "point defect", "of": {"defect": "S vacancy", "site": ["S", "4a", 0.2598, 0.4601, 0.6801]}, "method": {"name": "HSE06 supercell at one k-point, with the atoms held where r²SCAN left them after a search in PBEsol, and corrected for its size", "program": "VASP 6.6.1, with our DFT code for the band gap and the permittivities, and pydefect 0.10.1 for the correction", "known_error": "Seven anion vacancies' levels were 0.5 eV from measured ones on average."}, "notes": ["Charges from +2 to 0 were calculated, in a supercell of 48 atoms whose images lie 11.4 Å apart. There, at one mean-value k-point, away from Γ, VASP relaxed nine defect structures with PBEsol, and then, with r²SCAN, the best at each charge that the defect held. A relaxation stops, often at its first step in the second functional, once it is predicted to gain under 4 meV more in the first or 8 meV in the second, and that gain is counted. One that runs out of steps may have up to 50 meV left. The size correction (after Kumagai and Oba) uses a static permittivity of 10.0 to 14.6 by axis. Of three sites it is on the one that is lowest at a charge of +2, by 0.05 and 0.14 eV in PBEsol. Its other charges were started only there, and on another site its levels may differ.", "The remaining notes are on the crystal's structure and ground state.", "r²SCAN puts Cu's and Ag's filled d levels too high, so such a compound's gap is typically 0.6 to 1.1 eV too narrow, and can close."], "caution": "Some of these results are doubtful; see the notes after them.", "values": {"host_band_gap_eV": 2.27, "stable_charges": [2, 0], "further_charges_may_be_stable": true, "transition_levels": [{"charges": "+2/0", "above_valence_band_eV": 0.44, "below_conduction_band_eV": 1.83}]}, "structure": {"cell": {"a": 6.832, "b": 11.562, "c": 7.987, "beta": 115.79}, "sites": [["Ag", "4a", 0, 0.0499, 0], ["Ag", "4a", 0.004, 0.2808, 0.455], ["Te", "4a", 0.0149, 0.3954, 0.9857], ["S", "4a", 0.2308, 0.2287, 0.1007], ["S", "4a", 0.2598, 0.4601, 0.6801], ["S", "4a", 0.281, 0.128, 0.6375]], "relaxed_in": "r²SCAN", "starting_structure": "a measured one from the Crystallography Open Database"}, "ground_state": {"method": "r²SCAN", "program": "our DFT code", "energy_above_hull_meV_per_atom": 0, "magnetic_order": "none"}, "notes_on_the_results": {"notes": ["VASP then ran HSE06 on three of the defect's structures and on the perfect cell, with the atoms held. Those are the states that were stable in r²SCAN or might become so, and the hybrid hasn't tested any other charge. The valence-band top is the perfect cell's highest level, moved by r²SCAN's step from its k-point to the true top, and the gap of 2.3 eV is HSE06's by our DFT code. These values leave out spin–orbit coupling, which narrows the ground state's gap by 0.04 eV.", "As the Fermi level rises through the gap, the defect's charge seems to go from +2 to 0. (+2/0) lies 0.44 eV above the valence-band top and 1.83 eV below the conduction-band bottom. It takes more than one electron at once (negative U), and there the charge +1 lies 0.18 eV higher. No negative state was found to be stable in the gap.", "Counting from the valence-band top, the study from r²SCAN's energies, in the same gap, has (+2/0) at 0.49 eV.", "At a charge of +2, its nearest Te (at first 2.40 Å away) moves about 0.45 Å outwards, and its 3 nearest Ag (at first 2.58 to 2.80 Å away) move by 0.4 to 0.7 Å outwards. At a charge of 0, its nearest Te (at first 2.40 Å away) moves about 0.5 Å inwards, and its 3 nearest Ag (at first 2.58 to 2.80 Å away) move by up to 0.6 Å outwards and 0.3 Å inwards.", "No run was made at a negative charge, since the search stops where PBEsol shows no level of the defect's own for more electrons, so such a state isn't ruled out.", "The study in r²SCAN has these doubts, which the hybrid hasn't tested. A separate search, for the crystal's doping limits, found this defect lower, with a formation energy at the valence-band top of 2.68 eV at a charge of −1 and 4.15 eV at −2, though perhaps on another site. So a stable charge or a level may be missing or wrong here."]}, "run_times": {"this_property": ["Our DFT code, r²SCAN single point (12 atoms, 36 k-points): 12 s on 4 vCPUs (Intel Xeon).", "Our DFT code, HSE06 single point with band energies (12 atoms, 36 k-points, bands at 3 k-points): 1.9 min on 16 vCPUs (Intel Xeon).", "Our DFT code, r²SCAN single point with band energies (12 atoms, 84 k-points, bands at 4 k-points): 25 s on 4 vCPUs (Intel Xeon).", "Our DFT code, r²SCAN DFPT Γ-point phonons, permittivity and Born charges with their ground state (12 atoms, 63 k-points, further k-points of its own for the field's response): 84 s on 16 vCPUs (AMD EPYC).", "pydefect, finite-size charge corrections, 10 runs: 2 to 3 s each on 4 vCPUs, summing to 22 s.", "Its runs, timed or not, include those on the perfect crystal, and the semilocal search for the defect's structures."]}}